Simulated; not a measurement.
{"formula": "K2BeCl4", "space_group": "P2_1/m", "property": "refractive index and optical absorption", "method": {"name": "r²SCAN+rVV10 by independent particles, moved to HSE06's gap, without excitons, local fields, phonons or spin–orbit coupling", "program": "dft", "known_error": "In our tests on 54 crystals with direct gaps over 1.2 eV, it missed the refractive index measured below the gap by 3% on average, while Abbe numbers were about a quarter too high, and absorption near the edge was often only half the measured."}, "notes": ["The onsets rest on HSE06's gap, which is too narrow in such halides, and leave out excitons, which lower a real edge and so take back part of that error. In our tests on five, that gap lay from 1.5 eV under the measured edge of absorption to 0.3 above it.", "The remaining notes are on the crystal's structure and ground state.", "The gap of a halide in r²SCAN+rVV10 is typically 25 to 35% too narrow, by our tests."], "values": {"refractive_index_at_long_wavelengths": 1.62, "electronic_permittivity": 2.62, "refractive_index_at_589_nm": 1.64, "birefringence_at_long_wavelengths": 0.006, "birefringence_at_589_nm": 0.006, "abbe_number": 55, "onset_of_direct_absorption_at_1_per_μm_eV": 7.2, "onset_above_band_gap_eV": 0.21, "onset_of_direct_absorption_at_10_per_μm_eV": 7.97, "direct_absorption_at_589_nm_per_μm": 0, "efficiency_of_an_ideal_solar_cell_0.5_μm_thick_by_direct_absorption_percent": 0.0}, "structure": {"cell": {"a": 6.373, "b": 6.702, "c": 8.732, "beta": 109.7}, "sites": [["K", "2e", 0.1764, 0.25, 0.4077], ["K", "2e", 0.3053, 0.25, 0.9679], ["Be", "2e", 0.6892, 0.25, 0.7787], ["Cl", "2e", 0.847, 0.25, 0.0274], ["Cl", "2e", 0.9078, 0.25, 0.6557], ["Cl", "4f", 0.5092, 0.5072, 0.2803]], "relaxed_in": "r²SCAN+rVV10", "starting_structure": "a calculated one from the Open Quantum Materials Database"}, "ground_state": {"method": "r²SCAN+rVV10", "program": "dft", "energy_above_hull_meV_per_atom": 0, "magnetic_order": "none"}, "notes_on_the_results": {"notes": ["Every transition is moved up by 0.71 eV, which makes the least direct gap 7.00 eV, as in HSE06. That is also its band gap, to within 0.02 eV.", "The transition across r²SCAN+rVV10's least direct gap, at Γ, is weak: its Kane energy 2|p|²/m is 0.99 eV, as a mean over polarisations. That is summed over the 2 transitions within about 0.03 eV of the lowest. The first transition at that point whose mean Kane energy is 1 eV or more lies 0.21 eV higher.", "Some polarisation reaches 1 per μm at 7.07 eV, and at 7.35 eV all of them do, a spread of 0.28 eV. The first polarisation lies along b and the last at 30° from c, 90° apart.", "Up to 14 eV, the mean ε₂, smoothed by 0.1 eV, has a peak of 4.5 at 11.0 eV."]}, "run_times": {"this_property": ["HSE06 single point with band energies (14 atoms, 20 k-points, bands at 6 k-points): 7 s on 16 vCPUs (AMD EPYC).", "r²SCAN+rVV10 single point with independent-particle optics (14 atoms, 60 k-points, 118 bands, k·p interpolation between the k-points): 87 s on 4 vCPUs (Intel Xeon).", "r²SCAN+rVV10 single point with independent-particle optics (14 atoms, 60 k-points, 1 k-point for the optics, 41 empty bands): 60 s on 4 vCPUs (Intel Xeon).", "Together these used 12 vCPU-minutes."]}}